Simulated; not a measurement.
{"reaction": "[V(H₂O)₆]³⁺ + Cl⁻ ⇌ [VCl(H₂O)₅]²⁺ + H₂O", "what": "Binding of Cl⁻, to give V(III) with 1 × chloride, at a net charge of +2", "ligand": {"name": "chloride", "as_a_neutral_molecule": "HCl", "SMILES_without_its_movable_protons,_and_with_its_donors_numbered": "[Cl-:1]"}, "about": "An equilibrium in water at 25 °C and infinite dilution, of the sort that decides what wet etches, cleans and polishes dissolve and keep in solution. A complex here has one central atom, and is given in its lowest form found, with whatever number of bound waters that has. Ions and ligands are crossed to fill series, so many of these species would really precipitate, polymerise or react further, or form too slowly to be seen, and none of that is considered.", "series": ["Binding of Cl⁻, to give M(III) with 1 × chloride, at a net charge of +2", "Binding of L, with a charge of −1, to give V(III) with 1 × L, at a net charge of +2", "Binding of Cl⁻, to give V(III) with n × chloride, at a net charge of +3 − n"], "method": {"solvent": "There are two models of the water, both inside a continuum. The fuller one gives each solute 12 explicit outer waters, beyond any that are bound to its centre. The other has no outer waters. The continuum has no hydrogen bonds, and hydrates small or highly charged ions too weakly, so without outer waters a reaction that neutralises charge is often too favourable by many powers of ten.", "structures": "The learned potential OrbMol-v2, with a cheap continuum and corrections from DFT, searched the number of bound waters, the donors, the protons' places, the shape and the conformation. The lowest forms were then relaxed in B3LYP-D4 by PySCF, in C-PCM water with SMD's radii, with def2-SVP on H to F, def2-TZVP on heavier atoms (less the main groups' f functions), and diffuse functions on N, chalcogens and halogens. They were ranked by their free energy in ωB97M-V, the main method, less 8 kJ/mol for each bound water, which is our estimate of its gain from outer waters. The lowest was given outer waters, as were any close second and any likely form with one or two more bound waters, which may last only among outer ones. The lowest of those was then taken, by that method and the potential's vibrations, or by DFT's own where those were in doubt. It's used in every method. The model with no outer waters uses the form from which that cluster was begun, which needn't be its own lowest. Except under its clusters, a species is described below as it is with no outer waters.", "outer_waters": "The learned potential searched about 250 arrangements of the outer waters on that form, and B3LYP-D4 relaxed the whole of the likeliest cluster in which the solute keeps its protons and ligands. Its vibrations are from one-sided differences of DFT's forces, less the potential's estimate of their anharmonic error. A solute X has the chemical potential of X(H₂O)₁₂, less that of (H₂O)₁₂ at a twelfth of the liquid's concentration. One minimum so stands for the liquid's many arrangements. Bound waters may come off as it relaxes, which leaves more than 12 outer ones, and those further ones are subtracted at water's own chemical potential. The solute's conformation isn't searched again among the waters, so it may keep an inner hydrogen bond that they would really open. A free ligand, or an ion with only water's ligands, usually has the mean of two or three independent searches. Any CCSD(T) value with outer waters is ωB97M-V's, plus what CCSD(T) changes in the reaction without them, in which each proton is for this counted as H₃O⁺ less H₂O. There is none if a species has another form among the waters.", "free_energies": "All methods share the terms for nuclear motion: a rigid rotor with B3LYP-D4's unscaled harmonic vibrations, from differences of its forces, with Grimme's free-rotor entropy for modes under about 100 cm⁻¹. Small imaginary wavenumbers, which waters' nearly free turns often give, count as real. The terms include the spin's multiplicity and the symmetry number, which for a complex and its clusters is that of its donors on the nearest ideal polyhedron, halved if it's chiral and its ligand isn't. A linear complex has the whole molecule's, if that is larger. Other forms, conformers and orbital degeneracy aren't counted. Solutes are at 1 mol/L, and water is the pure liquid.", "energies": "Final energies are single points by PySCF, in the def2-TZVPD basis with density fitting, in SMD's continuum of water at 25 °C, with SMD18's radii for Br and I and at least 2 Å for each metal. Elements past Kr have def2's scalar-relativistic core potentials, and there is no other relativity, no spin–orbit coupling and no counterpoise correction. The second continuum is C-PCM, with 1.2 times the van der Waals radii (1.32 Å for H, and at least 2.4 Å for metals) and no surface tensions. The values in a vacuum are on the same structures. There most ions with two or more negative charges don't bind their last electrons, which only the basis holds in. Open shells are unrestricted. Several fillings of the centre's open shell were tried where its levels lie close.", "water": "With outer waters, a water molecule's chemical potential is the step from (H₂O)₁₂ to (H₂O)₁₃, by the means of about 16 searches of each. Without them, it's that of one molecule in the continuum, at 55.34 mol/L.", "properties": "Charges, spins and Wiberg's bond orders are of ωB97M-V's orbitals in SMD, in intrinsic atomic orbitals that are built on the free atoms' Hartree–Fock orbitals. The frontier levels are that calculation's too, where the lowest empty one is often a diffuse state, and the dipole is about the centre of mass.", "tests": "Of 464 species that were searched again with twice the starts, 13 came out over 14 kJ/mol lower with outer waters, which is 2.5 powers of ten in a constant, and 13 as much higher. The largest fall was 25 kJ/mol. Of 925 searches of outer waters on ions that had several, 1 ended over 25 kJ/mol above their middle one, or the lower of two. Such a stray is left out, but wouldn't be noticed in a complex with a ligand, which nearly always has only one. In 189 reactions with no outer waters, ωB97M-V/def2-QZVPPD was 2.9 kJ/mol from the main method on average (4.2% of their free energies' mean size). In 189 reactions with no outer waters, ωB97M-V by Psi4 was 0.9 kJ/mol from the main method on average (1.3% of their free energies' mean size).", "runs": "The runs below include those on rival forms, whose warnings needn't apply to the forms that are used."}, "results": [{"model": "with 12 outer waters", "equation": "[V(H₂O)₆]³⁺ + Cl⁻ ⇌ [VCl(H₂O)₅]²⁺ + H₂O", "known_error": "Against 553 binding constants that were measured, or follow from measured constants, ωB97M-V's values with 12 outer waters were 2.5 powers of ten off on average (50% of their mean size), with a mean error of +1.8. The other methods' average misses were: PBE0-D3(BJ) 3.3, r²SCAN-D4 2.9, CCSD(T) 2.5 (on 131). Between like-charged cases that differ only in the ion or the ligand, the 2741 changes were off by 67% of their measured mean size, and 92% of the 1754 of a power of ten or more had the right sign. Within one oxidation state, the 2708 changes were off by 67% of their measured mean size, and 92% of the 1736 of a power of ten or more had the right sign. The check of ωB97M-V, whose marks were 2 powers of ten, 50% and 85%, was missed. For the 270 with a ligand that we class, like this one, as binding by one donor, the mean error was +0.3, with a standard deviation of 1.9. For the 51 with this case's charges, the mean error was +0.3, with a standard deviation of 2.1. For the 39 with this ligand, the mean error was −1.0, with a standard deviation of 2.0. Too few have this ion to give an error for those.", "scatter": "Independent searches of one solute's outer waters scatter by about 6 kJ/mol, which here is a standard deviation of about 1.3 in the value.", "log₁₀ K of binding": {"ωB97M-V": -1.9, "PBE0-D3(BJ)": -0.9, "r²SCAN-D4": -1.2}, "agreement": "The 3 methods agree in sign, and span 1.0, or 53% of ωB97M-V's value. They share the structures and the model of the water, whose errors aren't in that spread."}, {"model": "with no outer waters", "equation": "[V(H₂O)₆]³⁺ + Cl⁻ ⇌ [VCl(H₂O)₅]²⁺ + H₂O", "known_error": "Against 553 binding constants that were measured, or follow from measured constants, ωB97M-V's values with no outer waters were 9.3 powers of ten off on average (185% of their mean size), with a mean error of +9.3. The other methods' average misses were: PBE0-D3(BJ) 10.0, r²SCAN-D4 10.1, LC-ωPBE-D3(BJ) 10.4, CCSD(T) 9.1 (on 188). Between like-charged cases that differ only in the ion or the ligand, the 2741 changes were off by 121% of their measured mean size, and 93% of the 1754 of a power of ten or more had the right sign. Within one oxidation state, the 2708 changes were off by 120% of their measured mean size, and 93% of the 1736 of a power of ten or more had the right sign. The check of ωB97M-V, whose marks were 2 powers of ten, 50% and 85%, was missed. For the 270 with a ligand that we class, like this one, as binding by one donor, the mean error was +6.9, with a standard deviation of 5.1. For the 51 with this case's charges, the mean error was +10.5, with a standard deviation of 5.4. For the 39 with this ligand, the mean error was +8.3, with a standard deviation of 4.2. Too few have this ion to give an error for those.", "log₁₀ K of binding": {"ωB97M-V": 11.1, "PBE0-D3(BJ)": 12.1, "r²SCAN-D4": 12.7, "LC-ωPBE-D3(BJ)": 11.7}, "agreement": "The 4 methods agree in sign, and span 1.6, or 14% of ωB97M-V's value. They share the structures and the model of the water, whose errors aren't in that spread.", "in_another_continuum": {"ωB97M-V in C-PCM": 13.4}}], "free_energy's_parts_kJ_per_mol": {"ωB97M-V energy in a vacuum": -1271.3, "ωB97M-V SMD solvation": 1218.3, "B3LYP-D4 nuclear motion, with spin and symmetry": -10.3, "total with no outer waters": -63.2, "ωB97M-V change to the model with outer waters": 73.9, "total with 12 outer waters": 10.6}, "species": [{"species": "[V(H₂O)₆]³⁺", "spin": "triplet", "spins_tried": ["triplet"], "ωB97M-V_⟨S²⟩": 2.004, "coordination_number": 6, "shape": "octahedral", "bonds_to_the_centre": [{"donor": "H₂O", "B3LYP-D4_lengths_Å": [2.014, 2.016, 2.017, 2.018, 2.018, 2.019], "ωB97M-V_bond_orders": [0.4, 0.39, 0.39, 0.39, 0.39, 0.39]}], "ωB97M-V_charges_e": {"V": 1.59, "H₂O, on average": 0.24}, "ωB97M-V_spin_on_the_centre": 1.97, "most_positive_proton": {"on": "O", "ωB97M-V_charge_e": 0.457, "B3LYP-D4_bond_length_Å": 0.973}, "ωB97M-V_levels_eV": {"highest filled": -11.356, "lowest empty": -1.469}, "ωB97M-V_dipole_D": 0.09, "ωB97M-V_SMD_solvation_energy_kJ_per_mol": -1958.1, "B3LYP-D4_zero_point_energy_kJ_per_mol": 390.8, "B3LYP-D4_symmetric_stretch_of_the_bonds_to_the_centre_cm⁻¹": 462, "symmetry_number": 24, "searched": {"relaxations by the learned potential": 396, "constitutions ranked by DFT": 11, "forms that DFT began to relax": 12}, "other_forms": [{"form": "[V(H₂O)₇]³⁺", "spin": "triplet", "shape": "capped octahedral", "donors": {"H₂O": 7}, "free_energy_above_it_with_no_outer_waters_kJ_per_mol": {"ωB97M-V": 31.0, "PBE0-D3(BJ)": 37.1, "r²SCAN-D4": 25.1, "LC-ωPBE-D3(BJ)": 40.8}}], "its_clusters_with_outer_waters": [{"hydrogen_bonds_given_to_the_outer_waters": 12, "hydrogen_bonds_taken_from_them": 0, "ωB97M-V_charge_on_them_e": 1.01, "B3LYP-D4_bonds_to_the_centre_Å": {"H₂O": [1.997, 2.002, 2.017, 2.025, 2.027, 2.049]}, "ωB97M-V_chemical_potential_less_that_with_no_outer_waters_kJ_per_mol": -100.6}, {"hydrogen_bonds_given_to_the_outer_waters": 12, "hydrogen_bonds_taken_from_them": 0, "ωB97M-V_charge_on_them_e": 1.0, "B3LYP-D4_bonds_to_the_centre_Å": {"H₂O": [1.995, 2.015, 2.022, 2.028, 2.03, 2.049]}, "ωB97M-V_chemical_potential_less_that_with_no_outer_waters_kJ_per_mol": -93.8}, {"hydrogen_bonds_given_to_the_outer_waters": 12, "hydrogen_bonds_taken_from_them": 0, "ωB97M-V_charge_on_them_e": 1.02, "B3LYP-D4_bonds_to_the_centre_Å": {"H₂O": [1.991, 2.0, 2.016, 2.017, 2.039, 2.046]}, "ωB97M-V_chemical_potential_less_that_with_no_outer_waters_kJ_per_mol": -111.9}]}, {"species": "Cl⁻", "spin": "singlet", "ωB97M-V_most_negative_donor's_charge_e": -1.0, "ωB97M-V_levels_eV": {"highest filled": -8.9, "lowest empty": 2.17}, "ωB97M-V_dipole_D": 0.0, "ωB97M-V_SMD_solvation_energy_kJ_per_mol": -269.7, "B3LYP-D4_zero_point_energy_kJ_per_mol": 0.0, "symmetry_number": 1, "its_clusters_with_outer_waters": [{"hydrogen_bonds_given_to_the_outer_waters": 0, "hydrogen_bonds_taken_from_them": 4, "ωB97M-V_charge_on_them_e": -0.25, "ωB97M-V_chemical_potential_less_that_with_no_outer_waters_kJ_per_mol": -32.2}, {"hydrogen_bonds_given_to_the_outer_waters": 0, "hydrogen_bonds_taken_from_them": 4, "ωB97M-V_charge_on_them_e": -0.27, "ωB97M-V_chemical_potential_less_that_with_no_outer_waters_kJ_per_mol": -30.5}, {"hydrogen_bonds_given_to_the_outer_waters": 0, "hydrogen_bonds_taken_from_them": 4, "ωB97M-V_charge_on_them_e": -0.26, "ωB97M-V_chemical_potential_less_that_with_no_outer_waters_kJ_per_mol": -31.9}]}, {"species": "[VCl(H₂O)₅]²⁺", "spin": "triplet", "spins_tried": ["triplet"], "ωB97M-V_⟨S²⟩": 2.007, "coordination_number": 6, "shape": "octahedral", "opposite_each_other": ["Cl and H₂O", "H₂O and H₂O", "H₂O and H₂O"], "bonds_to_the_centre": [{"donor": "Cl", "B3LYP-D4_lengths_Å": [2.29], "ωB97M-V_bond_orders": [0.71]}, {"donor": "H₂O", "B3LYP-D4_lengths_Å": [1.999, 2.008, 2.053, 2.064, 2.106], "ωB97M-V_bond_orders": [0.42, 0.41, 0.35, 0.34, 0.28]}], "ωB97M-V_charges_e": {"V": 1.47, "Cl": -0.54, "H₂O, on average": 0.22}, "ωB97M-V_spin_on_the_centre": 1.97, "most_positive_proton": {"on": "O", "ωB97M-V_charge_e": 0.459, "B3LYP-D4_bond_length_Å": 0.972}, "ωB97M-V_levels_eV": {"highest filled": -10.255, "lowest empty": -1.229}, "ωB97M-V_dipole_D": 13.97, "ωB97M-V_SMD_solvation_energy_kJ_per_mol": -978.7, "B3LYP-D4_zero_point_energy_kJ_per_mol": 328.2, "symmetry_number": 4, "searched": {"relaxations by the learned potential": 132, "constitutions ranked by DFT": 4, "forms that DFT began to relax": 7}, "other_forms": [{"form": "[VCl(H₂O)₆]²⁺", "spin": "triplet", "shape": "capped trigonal prismatic", "donors": {"Cl": 1, "H₂O": 6}, "free_energy_above_it_with_no_outer_waters_kJ_per_mol": {"ωB97M-V": 38.6, "PBE0-D3(BJ)": 44.5, "r²SCAN-D4": 34.7, "LC-ωPBE-D3(BJ)": 48.2}}], "B3LYP-D4_harmonic_wavenumbers_cm⁻¹": "70i 28i 93 106 115 127 138 151 167 173 186 189 202 209 218 267 308 342 368 382 414 425 440 454 458 628 658 660 674 695 1571 1574 1579 1585 1586 3717 3721 3724 3726 3730 3799 3801 3802 3806 3808", "B3LYP-D4_atoms_Å": "V 0.000 0.000 0.000; Cl -0.819 -0.908 -1.936; O 0.758 0.933 1.730; O -1.752 0.045 0.961; O 1.926 -0.003 -0.567; O 0.353 -1.885 0.764; O -0.245 1.909 -0.714; H 0.492 -1.969 1.723; H 2.403 0.797 -0.846; H -0.200 2.646 -0.080; H 0.275 0.790 2.562; H -2.245 -0.738 1.259; H 1.698 0.790 1.932; H -2.118 0.834 1.397; H -0.212 -2.630 0.496; H 2.403 -0.784 -0.893; H -0.960 2.117 -1.340", "its_clusters_with_outer_waters": [{"hydrogen_bonds_given_to_the_outer_waters": 9, "hydrogen_bonds_taken_from_them": 2, "ωB97M-V_charge_on_them_e": 0.78, "B3LYP-D4_bonds_to_the_centre_Å": {"Cl": [2.383], "H₂O": [1.992, 2.017, 2.02, 2.024, 2.092]}, "ωB97M-V_chemical_potential_less_that_with_no_outer_waters_kJ_per_mol": -68.8}], "the_first_cluster's_B3LYP-D4_atoms_Å": "V 0.000 0.000 0.000; Cl -0.443 -1.019 -2.108; O 0.465 0.737 1.819; O -1.937 0.013 0.464; O 1.984 0.005 -0.401; O 0.173 -1.905 0.848; O -0.092 1.891 -0.706; H -0.306 -2.022 1.724; H 2.515 0.849 -0.355; H -0.654 2.594 -0.271; H -0.164 0.685 2.590; H -2.430 -0.838 0.654; H 1.025 1.560 1.904; H -2.338 0.736 1.035; H -0.114 -2.637 0.277; H 2.524 -0.749 -0.040; H -0.062 2.049 -1.683; O 0.405 5.111 1.818; H 0.176 5.376 2.722; H 1.041 4.361 1.920; O -3.138 -2.254 1.115; H -4.056 -2.144 1.409; H -2.610 -2.365 1.938; O 2.557 3.326 -2.770; H 1.744 2.848 -3.046; H 2.302 4.261 -2.743; O 2.021 2.895 1.934; H 2.660 2.871 2.663; H 2.551 2.781 1.104; O -2.896 1.921 2.001; H -2.483 2.698 1.552; H -3.874 2.061 1.994; O -5.610 2.302 1.983; H -6.066 1.702 1.372; H -6.027 2.137 2.844; O 3.295 2.323 -0.387; H 4.263 2.273 -0.383; H 3.042 2.746 -1.254; O 3.024 -2.190 0.703; H 2.110 -2.340 1.015; H 3.545 -2.043 1.509; O -1.370 0.557 3.740; H -2.036 1.118 3.266; H -1.222 0.964 4.607; O 0.193 1.933 -3.377; H -0.485 2.313 -3.958; H 0.077 0.965 -3.434; O -1.224 -2.097 3.085; H -0.942 -2.672 3.813; H -1.301 -1.184 3.456; O -1.519 3.759 0.535; H -2.017 4.353 -0.047; H -0.862 4.332 1.021"}], "run_times": ["a search by a learned potential (OrbMol-v2, with a cheap continuum), with single points by B3LYP-D4 in C-PCM water in PySCF, 2 runs (3 to 22 atoms): 18 to 143 s each on 8 vCPUs (AMD EPYC).", "relaxation of the likeliest forms by B3LYP-D4 in C-PCM water, in PySCF, 3 runs (20 to 22 atoms): 965 to 1,395 s each on 8 vCPUs (AMD EPYC, Intel Xeon).", "a search by a learned potential (OrbMol-v2, with a cheap continuum), with single points and forces by B3LYP-D4 in C-PCM water in PySCF, 3 runs (20 to 22 atoms): 249 to 280 s each on 8 vCPUs (AMD EPYC).", "relaxation of the likeliest forms by B3LYP-D4 in C-PCM water, in PySCF (3 atoms): 17 s on 4 vCPUs (AMD EPYC).", "vibrations by B3LYP-D4 in C-PCM water, in PySCF (3 atoms): 5 s on 4 vCPUs (AMD EPYC).", "def2-TZVPD single points in PySCF, in four functionals in SMD water, and in ωB97M-V also in C-PCM and a vacuum, 10 runs (1 to 22 atoms): 9 to 757 s each on 4 vCPUs (AMD EPYC, Intel Xeon).", "vibrations by B3LYP-D4 in C-PCM water, in PySCF, 4 runs (17 to 22 atoms): 336 to 724 s each on 16 vCPUs (AMD EPYC, Intel Xeon).", "a search of outer waters by a learned potential (OrbMol-v2, with a cheap continuum), 7 runs (37 to 55 atoms): 419 to 934 s each on 32 vCPUs (AMD EPYC, Intel Xeon).", "relaxation with outer waters by B3LYP-D4 in C-PCM water, in PySCF, 7 runs (37 to 55 atoms): 310 to 1,602 s each on 16 vCPUs (AMD EPYC, Intel Xeon).", "vibrations with outer waters by B3LYP-D4 in C-PCM water, in PySCF, 15 runs (37 to 55 atoms): 642 to 2,214 s each on 32 vCPUs (AMD EPYC, Intel Xeon).", "def2-TZVPD single points in PySCF, in three functionals in SMD water, 4 runs (53 to 55 atoms): 1,370 to 1,705 s each on 16 vCPUs (AMD EPYC, Intel Xeon).", "single point by B3LYP-D4 in C-PCM water, in PySCF (1 atoms): 11 s on 4 vCPUs (AMD EPYC).", "def2-TZVPD single points in PySCF, in three functionals in SMD water, 3 runs (37 atoms): 535 to 639 s each on 8 vCPUs (AMD EPYC, Intel Xeon)."]}